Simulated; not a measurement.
{"defect": "a dangling bond on Si, backed by two Si and one O", "passivant": "OH", "place": "0.4 Å into the Si from interface 4, the lower (001) face of Si under SiO₂", "stack": "La-doped HfO₂/SiO₂ on Si(001)", "series": ["one dangling bond's passivants (at H117, a dangling bond on Si, backed by two Si and one O) in a stack of La-doped HfO₂/SiO₂ on Si(001), by the passivant"], "model": "The clean cell has 287 atoms and is 10.9 × 10.9 Å in the plane. It repeats 16 Å of Si, 6 Å of amorphous SiO₂, 11 Å of amorphous HfO₂ and 6 Å of amorphous SiO₂, with no vacuum. The cell is a periodic stack of 16 Å of Si(001), at its own r²SCAN lattice in the plane, and 11 Å of amorphous HfO₂, of about 9.0 g/cm³, with 6 Å of amorphous SiO₂ between them on each side. Two La atoms (1.7×10¹⁴ cm⁻²) lie at each interface of the SiO₂ with the HfO₂, as a dipole layer. The channel's two faces have 24 Si–O and 4 Si–H bonds, and 2 Si–Si between their own atoms. The film has just enough oxygen to close every shell. The learned potentials NEP89 and PET-MAD melted the film and cooled it over about 160 ps, with restraints that kept the faces' chosen bonds, the layers and a small dipole, and kept it from crystallising. It was chosen from several such quenches for a clean gap and a weak field in the channel, in r²SCAN. r²SCAN made and undid 24 defects in it, to let it settle, and relaxed its atoms and its period. A real interface has many local structures, and this is only one model.", "method": "Plane-wave PAW DFT in our DFT code, with waves that fade out about a cutoff of 510 eV and end at 561, the one k-point (¼, ¼, ¼) and 0.01 eV of Gaussian smearing. The meta-GGA r²SCAN and the screened hybrid HSE06 each relaxed all the atoms, at a fixed lattice. The learned potential PET-MAD, which knows no charge, relaxed 10 starts of the bare defect and 50 with the passivant, and proposed their forms. Rough neutral single points, and then the relaxed states' orbitals, suggested which charges could be stable with the Fermi level between about -1.6 and 2.7 eV on HSE06's scale below. No charge past ±4 was tried, nor past ±2 in a cell that differs from the clean one only by an O atom or an added H. r²SCAN relaxed the likeliest forms, and any that were built by rule, with the charge +1, 0 or −1 when bare and 0 with the passivant. In each charge that the passivated one held, it also relaxed any new form among the lowest two that another learned potential found from those forms and 32 or more distortions. For the passivated defect that search had two rounds, whose starts and forms are counted together, repeats included. The second had more and other distortions, and handed up to twice as many forms to r²SCAN. HSE06 relaxed the lowest of them, and further starts. Each charge's lowest state was then solved again with a free spin and a search for lower electronic states. A charge counts only if it stays at the defect, and its periodic images are removed by this study's own solution of Komsa and Pasquarello's model for layered dielectrics. The single points are only of the charges that HSE06 holds. So small a cell can't show a shallow level. A layer's band edges are calculated apart, in the same functional on a k-mesh, and lined up by the potential at its inner atoms. They are the bulk material's, and lack a thin layer's confinement, though a monolayer's are those of the lone sheet. A crystal's have r²SCAN's shift from spin–orbit coupling, which nothing else has, and a glass's lie in the tails of its bands. No energy has vibrations or temperature.", "known_errors": "Against 10 measured activation energies of H₂'s reaction with dangling bonds and of the H's loss, with zero-point terms, HSE06 was 0.35 eV off on average (16% of their size). That missed our marks, but beat predicting no change between like cases. The others' mean misses were: HISS 0.36 eV (17%), r²SCAN 0.39 eV (18%). At the Si and Ge of a channel, its barriers counted from H₂ in the gas were on average 0.33 eV too low (21%), and its energies to free an H atom 0.48 eV too high (18%). Some of the measured barriers count from H₂ dissolved in the oxide, which could move that first error by 0.1 eV (6%) either way. Those are all in Si, SiGe, SiC or SiO₂, and no other material's, passivant's or step's energy was checked. r²SCAN's anharmonic X–H stretches were on average 2.6% from 12 measured ones, some of them on free surfaces. That failed our check, as it did no better between like cases than predicting no change. Against 10 measured levels of dangling bonds at Si and SiC under SiO₂, HSE06 was 0.58 eV off on average (28% of the gap). That failed our check, as it did no better between like cases than predicting no change. On Si its +1/0 levels were on average 0.31 eV too low (28%), and its 0/−1 levels 0.13 eV too high (12%). On SiC those of a C adatom over a second-layer C, which may not be the measured centre, were 2.01 eV too high (62%). Against 46 measured levels of main-group defects in bulk crystals, placed in the middle of such stacks' channels, HSE06 gave a value for 43, and was 0.13 eV off on average (7% of the gap). That missed our marks, but beat predicting no change between like cases. Against 24 measured levels of transition metals placed likewise, HSE06 was 0.18 eV off on average (13% of the gap). That passed our check. Against 9 measured levels in insulators, which are less surely assigned, HSE06 gave a value for 7, and was 0.54 eV off on average (8% of the insulator's calculated gap), mostly too low. That missed our marks, but beat predicting no change between like cases. Against 36 measured valence offsets at insulators, HSE06 was 0.73 eV off on average (36% of their size), mostly too low. That missed our marks, but beat predicting no change between like cases. HSE06's isotropic hyperfine couplings were a median of 22% from 9 measured ones. That missed our marks, but beat predicting no change between like cases. A 4×4 k-mesh moved r²SCAN's formation energies of seven defects by up to 0.03 eV (about 1%) in a stack on Si that is 12 Å wide, and a Si vacancy's by 0.18 eV (about 5%) in one of 11 Å. The search for forms had one round unless the method says two, and it can miss a lower one, above all in a glass. After one round, a harder search put some charge over 0.1 eV lower in r²SCAN in 18 of 70 random defects, by 0.55 eV on average (19% of those formation energies) and up to 1.3. After two, a third round did so in 8 of 50 others, by 0.47 eV on average (23% of those formation energies) and up to 1.0. A state with fewer than two unpaired electrons had our DFT code's light search for lower electronic states, and its standard one lowered none of 180 such states. In 139 defects, VASP's r²SCAN levels on the same structures differed by 0.02 eV on average (0.8% of the first layer's HSE06 gap). In 73 cases drawn at random, a wider search from another seed found a passivated form over 0.1 eV lower in r²SCAN for 21, by up to 3.44 eV (74% of its binding energy). In 69 cases, VASP's r²SCAN binding energy on the same structures differed by 0.03 eV on average (0.5%).", "notes": ["The stack was built round an H atom at this site, so a larger passivant may have less room than one that was there as the insulator grew.", "In each charge the search preferred forms in which the passivant stays as a cap on that atom. One with other bonds can be lower.", "Bare: At a level outside the gap of Si, one of the two charges would in time give its carrier to those bands. It stays at the defect here, since this thin cell's gap is wider or its own atoms hold it.", "With the passivant: No other charge was run, as no form had an orbital at the defect that could take one in that range. This cell can't show a shallow level.", "With the passivant: The defect may have further levels in its own layer's wider gap, since a charge whose orbital lies in the bands of Si can't be kept on it here.", "With the passivant: In charge 0 it lies 0.7 Å into the amorphous SiO₂ from interface 4, the lower (001) face of Si under SiO₂."], "conventions": "Edges, levels and orbitals count from each functional's own valence edge of Si, where that layer comes nearest to the bare defect. A built-in field makes that edge vary with depth, which moves any energy that changes the charge. A binding energy is what it takes to remove the passivant, and a reaction energy is negative where passivation gives energy off. An energy at an edge or at mid-gap has the Fermi level there in Si, and each defect in its lowest held charge. Atoms keep their numbers in the clean stack, added ones follow those, and z runs across the layers. Each near atom is at its periodic image nearest the defect, so a bond may cross the cell's edge. An IAO charge is an atom's charge in our DFT code's intrinsic atomic orbitals.", "band_edges_eV": {"HSE06": {"Si": {"valence": 0.0, "conduction": 1.13}, "amorphous HfO₂": {"valence": -2.75, "conduction": 2.8}, "amorphous SiO₂": {"valence": -3.7, "conduction": 3.78}}, "HISS": {"Si": {"valence": 0.0, "conduction": 1.41}, "amorphous HfO₂": {"valence": -3.14, "conduction": 3.22}, "amorphous SiO₂": {"valence": -4.2, "conduction": 4.35}}, "TASK": {"Si": {"valence": 0.0, "conduction": 1.0}, "amorphous HfO₂": {"valence": -2.48, "conduction": 2.83}, "amorphous SiO₂": {"valence": -3.46, "conduction": 5.03}}, "r²SCAN": {"Si": {"valence": 0.0, "conduction": 0.76}, "amorphous HfO₂": {"valence": -2.26, "conduction": 2.18}, "amorphous SiO₂": {"valence": -3.11, "conduction": 3.26}}, "G₀W₀ from HSE06, in the bulk crystal, on HSE06's scale, with no like correction to the defect's levels": {"known_error": "G₀W₀'s edges aren't shown to be better than the hybrids'. It has no vertex terms or vibrations, its gap of Si is 1.41 eV, or 26% over the 1.12 measured at room temperature, and a start from r²SCAN made seven crystals' gaps 6 to 15% narrower.", "Si": {"valence": -0.55, "conduction": 0.86}}}, "binding_energy_eV": {"against a free OH radical": {"with both in charge 0": {"HSE06": 5.17, "HISS": 5.25, "r²SCAN": 5.23}, "at the valence edge": {"HSE06": 4.91, "HISS": 4.87, "r²SCAN": 5.23}, "at mid-gap": {"HSE06": 5.17, "HISS": 5.25, "r²SCAN": 5.23}, "at the conduction edge": {"HSE06": 5.17, "HISS": 5.25, "r²SCAN": 5.23}}}, "reaction_energy_at_mid-gap_eV": {"exchanging atoms with O₂ molecules and H₂ molecules": {"HSE06": -4.78, "HISS": -5.02, "r²SCAN": -4.78}, "from H₂O, giving off 1/2 H₂": {"HSE06": -2.16, "HISS": -2.26, "r²SCAN": -2.29}}, "effect on the gap of Si": {"bare, it has a deep level in the gap; with the passivant, it is neutral across the gap": ["HSE06", "HISS"], "bare, it is neutral across the gap; with the passivant, it is neutral across the gap": ["r²SCAN"]}, "lowest_held_charges_as_the_Fermi_level_rises_through_that_gap": {"bare": {"HSE06": ["+1", "0"], "HISS": ["+1", "0"], "TASK": ["0", "−1"], "r²SCAN": ["0"]}, "passivated": {"HSE06": ["0"], "HISS": ["0"], "r²SCAN": ["0"]}}, "charge_transition_levels_eV": {"bare": {"+1/0": {"HSE06": 0.26, "HISS": 0.38, "TASK": -0.22, "r²SCAN": -0.01}, "0/−1": {"HSE06": 1.13, "HISS": 1.51, "TASK": 0.81, "r²SCAN": 0.89}}, "passivated": "No deep level was found."}, "agreement_of_the_functionals": {"spread_of_the_binding_energy_at_mid-gap": "0.08 eV, or 2% of HSE06's binding energy", "all_give_the_reaction_with_the_elements_one_sign": true, "all_give_one_effect_on_the_gap": false}, "bare_at_mid-gap_in_HSE06": [{"charge": "0", "net_spin_moment_mu_B": 1, "atoms": [{"atom": "Si7", "bonds_angstrom": {"O110": 1.658, "Si16": 2.361, "Si15": 2.364}, "bond_angles_degrees": [107.3, 109.0, 112.5], "iao_charge": 0.54, "iao_charge_in_the_clean_stack": 0.69}], "largest_move_of_a_host_atom_angstrom": {"within 5 Å": 0.04, "beyond": 0.01}, "hirshfeld_spins": {"Si7": 0.6}, "hyperfine_couplings_MHz": [{"atom": "Si7", "isotope": "Si-29", "isotropic": -483.0, "principal_values": [-613.7, -419.3, -415.9]}, {"atom": "Si15", "isotope": "Si-29", "isotropic": -41.1, "principal_values": [-55.4, -34.9, -32.9]}, {"atom": "O110", "isotope": "O-17", "isotropic": -36.2, "principal_values": [-51.7, -28.9, -28.1]}, {"atom": "Si16", "isotope": "Si-29", "isotropic": -37.3, "principal_values": [-48.5, -32.6, -30.7]}], "localised_orbitals": [{"eV": -0.2, "spin": "up", "filling": 1.0, "share_on_the_near_atoms": 0.47, "largest_shares": {"Si7": 0.22, "Si16": 0.05, "Si15": 0.04}}, {"eV": -0.15, "spin": "up", "filling": 1.0, "share_on_the_near_atoms": 0.48, "largest_shares": {"Si7": 0.21, "Si15": 0.06, "Si16": 0.03, "Si20": 0.03}}], "included_correction_for_periodic_images_eV": 0.0}], "passivated_in_HSE06": [{"charge": "0", "net_spin_moment_mu_B": 0, "atoms": [{"atom": "O288", "bonds_angstrom": {"H289": 0.959, "Si7": 1.628}, "bond_angles_degrees": [122.9], "iao_charge": -0.83}, {"atom": "H289", "bonds_angstrom": {"O288": 0.959}, "iao_charge": 0.41}, {"atom": "Si7", "bonds_angstrom": {"O288": 1.628, "O110": 1.649, "Si16": 2.363, "Si15": 2.375}, "bond_angles_degrees": [106.5, 107.2, 107.4, 109.9, 111.2, 114.5], "iao_charge": 1.09, "iao_charge_in_the_clean_stack": 0.69}], "new_bonds_angstrom": {"Si7–O288": 1.63, "O288–H289": 0.96}, "largest_move_of_a_host_atom_angstrom": {"within 5 Å": 0.05, "beyond": 0.03}, "included_correction_for_periodic_images_eV": 0.0, "near_atoms_angstrom": {"O288": [0.41, -0.01, -0.21], "H289": [0.0, 0.52, -0.9], "Si7": [-0.4, -0.51, 1.11], "O110": [-1.53, -1.63, 0.68], "Si15": [-1.53, 1.21, 2.3], "Si16": [1.18, -1.61, 2.48], "O143": [0.76, 2.46, -2.29], "O118": [2.46, 2.59, -0.18], "O254": [-1.08, 1.13, -3.44], "O116": [3.09, -2.44, -0.04], "Si2": [-2.54, -2.76, 1.31], "Si223": [1.64, 3.42, -1.31], "Si6": [2.41, -3.15, 1.25], "Si183": [-0.12, 2.44, -3.67], "Si23": [-0.12, 2.48, 3.74], "O195": [-1.82, -1.56, -3.8], "O115": [0.64, 4.46, -0.53], "Si24": [2.6, -0.24, 3.77], "Si162": [-1.97, 0.02, -4.23], "Si20": [-2.76, -0.13, 3.88], "Si21": [-0.11, -3.06, 3.82]}}], "hydrogen's_vibrations_in_r²SCAN": {"charge": "0", "stretches_with_only_that_bond's_atoms_moving_per_cm": [{"bond": "O288–H289", "length_angstrom": 0.962, "with_H": {"harmonic": 3803, "anharmonic_fundamental": 3629}, "with_D": {"harmonic": 2769, "anharmonic_fundamental": 2676}}]}, "run_times": ["r²SCAN relaxation in our DFT code, 13 runs (286 to 288 atoms): 161 to 770 s each on 16 vCPUs (AMD EPYC, Intel Xeon, Intel Xeon 6975P-C).", "search of the defect's forms with the learned potential PET-MAD, 3 runs (286 to 288 atoms): 184 to 492 s each on 16 vCPUs (AMD EPYC).", "r²SCAN single point with a search for lower states in our DFT code, 5 runs (286 to 288 atoms): 214 to 485 s each on 32 vCPUs (AMD EPYC).", "r²SCAN rough single points on the proposed forms in our DFT code, 4 runs (286 to 288 atoms): 100 to 350 s each on 16 vCPUs (AMD EPYC, Intel Xeon).", "HSE06 relaxation in our DFT code (287 atoms): 473 s on 32 vCPUs (AMD EPYC).", "HSE06 single point with a search for lower states in our DFT code, 4 runs (286 to 287 atoms): 69 to 79 s each on one H200.", "HSE06 relaxation in our DFT code, 3 runs (286 atoms): 23 to 38 s each on one H200.", "HISS single point with a search for lower states in our DFT code, 4 runs (286 to 287 atoms): 90 to 105 s each on one H200.", "TASK single point with a search for lower states in our DFT code, 4 runs (286 to 287 atoms): 188 to 479 s each on 32 vCPUs (AMD EPYC).", "relaxations with a learned potential, and not DFT, 2 runs (288 atoms): 7 to 13 s each on one shared H100.", "r²SCAN relaxation in our DFT code (288 atoms): 28 s on one H100.", "HSE06 relaxation in our DFT code (288 atoms): 32 s on one H100.", "HSE06 single point with a search for lower states in our DFT code (288 atoms): 80 s on one H100.", "HISS single point with a search for lower states in our DFT code (288 atoms): 94 s on one H100.", "r²SCAN displacements of hydrogen in our DFT code (288 atoms): 496 s on 16 vCPUs (AMD EPYC)."]}